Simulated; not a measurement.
{"formula": "SrHfCu4Al2", "space_group": "P-6m2", "property": "electric field gradients and quadrupole couplings", "method": {"name": "r²SCAN", "program": "dft", "known_error": "In our tests on 74 crystals, none a known magnet or with a U, 83 quadrupole couplings lay typically 10% from the measured ones, but small ones can be far off, and in four salts with nearly degenerate d orbitals Fe's Mössbauer splittings were mostly 1.6 to 3 times too large."}, "notes": ["The gradients are for atoms at rest. Vzz is the tensor's principal value of largest size. A coupling is the size of eQVzz/h, for the isotope's tabulated quadrupole moment Q (Stone, IAEA, INDC(NDS)-0833, 2021). A site's number counts its element's sites in the structure's order.", "Spin–orbit coupling is left out, which can move the gradients at and beside Hf. In our tests it moved some heavy elements' by next to nothing, and Bi's in Bi₂Se₃ by over half.", "The gradients are those of the magnetic state, whose order, uneven filling of the orbitals or slight distortion can give a site a gradient or an asymmetry that the structure's symmetry forbids. Where it makes a site's atoms differ, the largest is given. An NQR line leaves out the hyperfine field of that order, which would split it."], "caution": "Some of these results are doubtful; see the notes after them.", "values": {"sites": {"Sr": {"Vzz_1e21_V_per_m2": -2.48, "asymmetry": 0.0, "isotope": "87Sr", "quadrupole_coupling_size_MHz": 18.3, "highest_NQR_line_MHz": 3.05}, "Hf": {"Vzz_1e21_V_per_m2": -10.1, "asymmetry": 0.0, "isotope": "177Hf", "quadrupole_coupling_size_MHz": 820, "highest_NQR_line_MHz": 176}, "Cu1": {"Vzz_1e21_V_per_m2": 2.38, "asymmetry": 0.0, "Vzz_axis": "along c (towards a neighbouring Cu)", "isotope": "63Cu", "quadrupole_coupling_size_MHz": 12.7, "highest_NQR_line_MHz": 6.33}, "Cu2": {"Vzz_1e21_V_per_m2": 5.3, "asymmetry": 0.0, "Vzz_axis": "along c (towards a neighbouring Hf)", "isotope": "63Cu", "quadrupole_coupling_size_MHz": 28.2, "highest_NQR_line_MHz": 14.1}, "Al": {"Vzz_1e21_V_per_m2": 3.77, "asymmetry": 0.0, "isotope": "27Al", "quadrupole_coupling_size_MHz": 13.4, "highest_NQR_line_MHz": 4.01}}}, "structure": {"cell": {"a": 4.258, "c": 9.015}, "sites": [["Sr", "1a", 0, 0, 0], ["Hf", "1d", "1/3", "2/3", 0.5], ["Cu", "2g", 0, 0, 0.352], ["Cu", "2h", "1/3", "2/3", 0.2171], ["Al", "2i", "2/3", "1/3", 0.3066]], "relaxed_in": "r²SCAN", "starting_structure": "a calculated one from the Open Quantum Materials Database"}, "ground_state": {"method": "r²SCAN", "program": "dft", "energy_above_hull_meV_per_atom": 79, "magnetic_order": "ferromagnetic", "kind_of_order_is_decided_in_this_method": false}, "notes_on_the_results": {"notes": ["By Löwdin's projections, Cu1's d orbitals hold 9.69 electrons, and dxy + dx²−y² − (dxz + dyz)/2 − dz² is −0.04, with z along the axis of Vzz; Cu2's d orbitals hold 9.72 electrons, and dxy + dx²−y² − (dxz + dyz)/2 − dz² is +0.03, with z along the axis of Vzz. These counts move charge from anions to cations, so they compare only between sites with like neighbours, and to about 0.03 electron. A positive imbalance makes Vzz more positive, but uneven p orbitals, which aren't counted, often outweigh it.", "At Sr, Hf and Al, a coarser mesh of k-points may change the gradient by up to a quarter, or by 0.04 × 10²¹ V/m² where it is small.", "The remaining notes are on the crystal's structure and ground state.", "The magnetic order is undecided, since no order with opposed spins was tried. DFT often gives a metal weak moments that the real one lacks, so this one's may not be real."]}, "run_times": {"this_property": ["r²SCAN single point with electric field gradients, 2 runs (8 atoms, spin-polarised): 52 s (1,575 k-points) and 93 s (3,249 k-points) on 16 vCPUs (AMD EPYC).", "r²SCAN single point, 2 runs (8 atoms, 864 k-points, spin-polarised): 1.8 to 3.7 min each on 4 vCPUs (AMD EPYC).", "Together these used 61 vCPU-minutes."]}}